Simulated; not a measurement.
{"formula": "Y6NiSn2", "space_group": "P-62m", "property": "relaxed structure and formation energy", "method": {"name": "r²SCAN", "program": "dft", "known_error": "On magnetic metals in our tests, it missed measured formation enthalpies by 0.08 eV per atom and volumes by 2% on average. Its competing phases and elements may have used any of our builds. Put on one zero, their energies agreed within 0.13 meV per atom in nine of ten, but about one magnetic run in fifty ended in another state."}, "notes": ["A learned potential took the relaxation's first steps, and DFT finished it. No distortion of lower symmetry was looked for, except any that an order of spins or orbitals brings, so the crystal may be unstable against one.", "The values with spin–orbit coupling rest on a further run, with no atom moved and the spins started along c. All the others leave it out.", "The hull is built from a list of measured and predicted phases of these elements, in the same method. Most of those were relaxed by a learned potential and then loosely by DFT, which in a few left the potential's cell as it was.", "In our tests the cohesive energies of 22 transition metals missed by 0.4 eV per atom on average, and a compound carries its elements' errors in proportion.", "The states at the Fermi level are averaged over about 0.1 eV.", "A label such as Y1 counts that element's sites, in the structure's order.", "The formation energy is relative to hcp Y (ferromagnetic in r²SCAN, unlike the real metal; the moments lower that metal by about 40 meV per Y atom), ferromagnetic fcc Ni and grey Sn.", "Our list of phases has no other structure of this formula, so none was compared.", "r²SCAN puts grey tin, the reference for Sn, about 0.1 eV per atom too far below white tin, the metal (against the real difference in Mehl et al., arXiv:2010.07168). So a metal's formation energy can be about 0.1 eV too high for each Sn atom, as our fit to measured intermetallics also finds, with a wide scatter. That changes its energy above the hull only where elemental Sn is a competing phase.", "r²SCAN can give a metal moments that are too large, or that the real one lacks, and can choose the wrong order."], "structure": {"cell": {"a": 8.447, "c": 3.992}, "sites": [["Y", "3f", 0.4048, 0, 0], ["Y", "3g", 0.7606, 0, 0.5], ["Ni", "1a", 0, 0, 0], ["Sn", "2d", "1/3", "2/3", 0.5]], "relaxed_in": "r²SCAN", "before_relaxation": {"source": "a calculated one from the Alexandria database", "space_group": "P-62m", "cell": {"a": 8.552, "c": 3.901}, "sites": [["Y", "3f", 0.4029, 0, 0], ["Y", "3g", 0.7616, 0, 0.5], ["Ni", "1a", 0, 0, 0], ["Sn", "2d", "1/3", "2/3", 0.5]]}}, "values": {"formation_energy_eV_per_atom": -0.564, "energy_above_hull_meV_per_atom": 41, "cohesive_energy_eV_per_atom": 4.55, "band_gap_eV": 0.0, "states_at_fermi_level_per_eV_per_atom": 0.62, "unenhanced_sommerfeld_coefficient_mJ_per_K2_per_mol_of_atoms": 1.46, "density_g_per_cm3": 5.58, "volume_Å3_per_atom": 27.41, "magnetic_order": "ferromagnetic", "kind_of_order_is_decided_in_this_method": true, "net_moment_μB_per_formula_unit": 3.56, "formation_energy_with_spin_orbit_eV_per_atom": -0.566, "band_gap_with_spin_orbit_eV": 0.0, "states_at_fermi_level_with_spin_orbit_per_eV_per_atom": 0.62, "dimensions_of_bonding": 3, "is_polar": false, "nearest_neighbours_Å": {"Y–Ni": 2.84, "Y–Sn": 3.25}, "neighbours": {"Y1": "4 Sn at 3.25 Å, 1 Ni at 3.42 Å and 6 Y (4 at 3.58 and 2 at 3.61 Å)", "Y2": "2 Ni at 2.84 Å (89° apart), 2 Sn at 3.28 Å and 8 Y (2 at 3.50, 4 at 3.58 and 2 at 3.61 Å)", "Ni": "9 Y (6 at 2.84 and 3 at 3.42 Å)", "Sn": "9 Y (6 at 3.25 and 3 at 3.28 Å)"}, "shortest_distances_of_other_pairs_Å": {"Ni–Ni": 3.99, "Sn–Sn": 3.99}, "lowest_mixture_of_other_formulas": [{"formula": "Y5Sn3", "space_group": "P6_3/mcm", "share_of_atoms": 0.571, "formation_energy_eV_per_atom": -0.866, "structure_is_from": "the Materials Project"}, {"formula": "Y3Ni", "space_group": "Pnma", "share_of_atoms": 0.286, "formation_energy_eV_per_atom": -0.206, "structure_is_from": "the Materials Project"}, {"formula": "Y12Ni5Sn", "space_group": "Immm", "share_of_atoms": 0.143, "formation_energy_eV_per_atom": -0.356, "structure_is_from": "Alexandria"}], "energy_above_that_mixture_meV_per_atom": 41}, "run_times": {"relaxation_and_ground_state": ["The learned potential PET-OMat, first guess at the structure, which DFT may not use (9 atoms): 11 s on 4 vCPUs (AMD EPYC).", "r²SCAN single point, 9 runs (9 atoms): from 15 s (225 k-points, light settings) to 86 s (225 k-points, spin-polarised, light settings) on 4 vCPUs (AMD EPYC), summing to 5.9 min.", "r²SCAN single point, 6 runs (spin-polarised): from 32 s (18 atoms, 5×5×5 k-mesh, light settings) to 1.9 min (18 atoms, 180 k-points, light settings) on 16 vCPUs (AMD EPYC), summing to 6.7 min.", "r²SCAN relaxation, 2 runs (spin-polarised): 27 s (9 atoms, 250 k-points, 6 steps) and 91 s (18 atoms, 84 k-points, 7 steps) on 16 vCPUs (AMD EPYC).", "r²SCAN single point with band energies (9 atoms, 468 k-points, bands at 108 k-points, spin-polarised): 29 s on 16 vCPUs (AMD EPYC).", "r²SCAN single point with density of states (9 atoms, 128 k-points, 1,024-point k-mesh for the density of states, spin-polarised): 22 s on 16 vCPUs (AMD EPYC).", "r²SCAN+SOC single point with density of states (9 atoms, 128 k-points, 1,024-point k-mesh for the density of states): 44 s on 16 vCPUs (AMD EPYC).", "Together these used 3.1 vCPU-hours."]}}